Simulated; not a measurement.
{"formula": "Sc5Mg6Zr", "space_group": "Cmmm", "property": "Bader charges", "method": {"name": "r²SCAN, with Bader's analysis of the density", "program": "our DFT code", "known_error": "In our tests on over 100 crystals, our DFT code's and VASP's mean charges of an element differed by 0.01 e in the median, and by about 0.3 e at most, in perchlorates, where our DFT code's match a calculation with all the electrons."}, "notes": ["Sites are numbered by element in the order of the structure's list, and are given only where an element's atoms differ by 0.05 e or more.", "A Bader charge is not an oxidation state: in a salt it's usually smaller, and in an alloy it also counts how the atoms share the space.", "Our own script averages the atoms' charges, and gives any maximum of the density on a bond between two like atoms of a non-metal or metalloid to those atoms.", "Electrons between the atoms, as in an electride, count as an atom's unless the density has a maximum there.", "The remaining notes are on the crystal's structure and ground state.", "r²SCAN can give a metal moments that are too large, or that the real one lacks, and can choose the wrong order."], "caution": "The crystal's structure or ground state is in some doubt; see the notes after the results.", "structure": {"cell": {"a": 5.076, "b": 15.252, "c": 7.141}, "sites": [["Sc", "2a", 0, 0, 0], ["Sc", "4i", 0, 0.3331, 0], ["Sc", "4j", 0, 0.3364, 0.5], ["Mg", "4l", 0, 0.5, 0.248], ["Mg", "8n", 0, 0.1671, 0.2517], ["Zr", "2d", 0, 0, 0.5]], "relaxed_in": "r²SCAN", "starting_structure": "a calculated one from the Alexandria database"}, "values": {"mean_charges_e": {"Sc": 0.95, "Mg": -0.17, "Zr": -3.7}, "charges_of_unlike_sites_e": {"Sc1": 1.0, "Sc2": 0.89, "Sc3": 0.97, "Mg1": 0.06, "Mg2": -0.29}, "mean_basin_volumes_Å3": {"Sc": 17.9, "Mg": 21.3, "Zr": 59.4}}, "ground_state": {"method": "r²SCAN", "program": "our DFT code", "energy_above_hull_meV_per_atom": 27, "magnetic_order": "antiferromagnetic"}, "notes_on_the_results": {"notes": ["The remaining notes are on the crystal's structure and ground state.", "In its magnetic order, a distortion strains the crystal by up to 0.8%, which is averaged out in the structure that is given."]}, "run_times": {"this_property": ["Our DFT code, r²SCAN single point with Bader charges (24 atoms, 210 k-points, spin-polarised): 3.1 min on 16 vCPUs (AMD EPYC)."]}}